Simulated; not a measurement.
{"formula": "EuIrGe3", "space_group": "I4mm", "property": "the elastic constants, and the bulk, shear and Young's moduli, in a hybrid", "method": {"name": "small strains in a hybrid, starting from the crystal as relaxed in r²SCANh", "program": "dft", "run_in": "r²SCANh", "in_general": "The crystal is strained slightly along each independent direction, in the hybrid that relaxed it and its own magnetic order. Each cell's atoms are relaxed on a coarse k-mesh, and r²SCAN's change of stress on a fine one corrects for that, except in a magnetic or correlated insulator, or where a strain nearly closes r²SCAN's gap. The moduli are Hill's means at 0 K. The DFT code relaxes the crystal and each strained cell's atoms, and gives the stresses. Our own scripts combine them and fit the constants.", "caveats": ["Those differ slightly, which adds to the error of any difference between the runs, and can by itself fail a check."]}, "caution": "Some of these results are doubtful; see the notes after them.", "structure": {"cell": {"a": 4.433, "c": 10.005}, "sites": [["Eu", "2a", 0, 0, 0], ["Ir", "2a", 0, 0, 0.3469], ["Ge", "2a", 0, 0, 0.5845], ["Ge", "4b", 0, 0.5, 0.2437]], "relaxed_in": "r²SCANh", "starting_structure": "a calculated one from the Materials Project"}, "values": {"bulk_modulus_in_GPa": 103, "shear_modulus_in_GPa": 52, "Young's_modulus_in_GPa": 133}, "notes_on_the_results": {"notes": ["The DFT code strained the relaxed crystal in r²SCANh. Its largest moment is 6.84 μB. Its stresses are corrected for a coarse k-mesh by runs of r²SCAN. r²SCAN has next to no gap there, so a second coarse mesh checks that correction. With unscreened exchange a metal's shear constants may be further off.", "Elastic constants in GPa (atoms relaxed under strains of about 2%, x along a and y in the plane of a and b, averaged over magnetic domains): C₁₁ = 184, C₁₂ = 46.4, C₁₃ = 71.8, C₃₃ = 182, C₄₄ = 46.8, C₆₆ = 48.7.", "A polycrystal, by Hill's mean: bulk modulus 103 GPa, shear modulus 51.9 GPa, Young's modulus 133 GPa, Poisson's ratio 0.28.", "With 50 k-points on the coarse mesh in place of 30, the bulk and shear moduli are 103 and 50.2 GPa, and single strains' stiffnesses move by up to 6%.", "Held at r²SCANh's lattice and not its own, and with its atoms relaxed, r²SCAN gives a bulk modulus of 103 GPa and a shear modulus of 47.9 GPa."], "on_the_method": {"caveats": ["The DFT code strained the relaxed crystal in r²SCANh. Its largest moment is 6.84 μB. Its stresses are corrected for a coarse k-mesh by runs of r²SCAN.", "r²SCAN has next to no gap there, so a second coarse mesh checks that correction. With unscreened exchange a metal's shear constants may be further off.", "With 50 k-points on the coarse mesh in place of 30, the bulk and shear moduli are 103 and 50.2 GPa, and single strains' stiffnesses move by up to 6%."]}}, "run_times": {"this_calculation": ["r²SCAN relaxation in a fixed cell for the elastic constants, 9 runs (10 atoms, 11×11×11 k-mesh, spin-polarised): from 7.2 min (4 steps) to 21 min (6 steps) on 16 vCPUs, summing to 2.2 h.", "r²SCANh relaxation in a fixed cell for the elastic constants, 9 runs (10 atoms, 30 k-points, spin-polarised): from 6.5 min (4 steps) to 18 min (5 steps) on 16 vCPUs, summing to 1.9 h.", "r²SCAN single point for the elastic constants, 17 runs (10 atoms, spin-polarised): from 18 s (30 k-points) to 44 s (50 k-points) on 4 vCPUs (Intel Xeon), summing to 8.7 min.", "r²SCAN single point for the elastic constants, 9 runs (10 atoms, 11×11×11 k-mesh, spin-polarised): 2.3 to 8.8 min each on 16 vCPUs, summing to 43 min.", "r²SCANh single point for the elastic constants, 8 runs (10 atoms, 50 k-points, spin-polarised): 2.4 to 6.7 min each on 16 vCPUs, summing to 38 min.", "Together these used 89 vCPU-hours."]}}